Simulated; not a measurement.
{"formula": "ReB2", "space_group": "P6_3/mmc", "property": "an error bar on a formation energy", "method": {"name": "BEEF-vdW's ensemble, starting from the crystal as relaxed in r²SCAN", "program": "VASP 6.6.1", "settings": {"compare": "elements"}, "run_in": "BEEF-vdW", "as_run": ["Energies in BEEF-vdW, by VASP. Each spread is one standard deviation over its ensemble of functionals, with the structures and densities held.", "The crystal was relaxed again in BEEF-vdW, without spin, as its ground state had no moments, and its volume grew by 1.1%."], "by_quantity": ["formation energy: BEEF-vdW, with its ensemble's spread"], "in_general": "The crystal, its elements and competing phases are relaxed in BEEF-vdW, a trained functional with an ensemble of variants (Wellendorff et al., 2012). Of our 124 nonmagnetic compounds, 65% had a measured enthalpy within one spread. BEEF-vdW's formation enthalpies were 0.18 eV per atom too shallow for insulators, 0.12 for carbides, nitrides and borides, and about right for intermetallics. The spread misses errors that all variants share, as in NiO. VASP gives the energies, their parts, forces and stresses, and ASE makes the ensemble's members from the parts. Our own scripts step the structures to their minima, take differences between phases, and work out the members' spread and shares."}, "notes": ["Energies in BEEF-vdW, by VASP. Each spread is one standard deviation over its ensemble of functionals, with the structures and densities held.", "It wasn't set against any competing phase."], "values": {"formation_energy_in_BEEF-vdW_in_eV_per_atom": -0.421, "spread_of_the_formation_energy_over_BEEF-vdW's_ensemble_in_eV_per_atom": 0.073}, "structure": {"cell": {"a": 2.903, "c": 7.461}, "sites": [["Re", "2c", "1/3", "2/3", 0.25], ["B", "4f", "1/3", "2/3", 0.5481]], "relaxed_in": "r²SCAN", "starting_structure": "a measured one from the Crystallography Open Database"}, "notes_on_the_results": {"notes": ["The crystal was relaxed again in BEEF-vdW, without spin, as its ground state had no moments, and its volume grew by 1.1%.", "Formation energy: −0.421 eV per atom, with a spread of 0.073, from hcp Re (space group P6_3/mmc) and α-rhombohedral B (space group R-3m)."], "on_the_method": {"uncertainty_of_the_calculation": {"formation energy": "0.07 eV per atom"}}}, "run_times": {"this_calculation": ["VASP, BEEF-vdW single point, 2 runs (6 atoms): 13 s (147 k-points, light settings) and 46 s (1,176 k-points) on 16 vCPUs (Intel Xeon).", "The learned potential PET-OMat, finite-difference Hessian to precondition DFT's relaxation, 2 runs (6 atoms): 7 to 9 s each on 4 vCPUs (AMD EPYC).", "VASP, BEEF-vdW relaxation, 2 runs (6 atoms, 3 steps): 69 s (400 k-points) and 2.0 min (1,176 k-points) on 16 vCPUs (AMD EPYC).", "VASP, BEEF-vdW single point with its error ensemble, 3 runs: from 24 s (2 atoms, 4,332 k-points) to 48 s (6 atoms, 1,176 k-points) on 16 vCPUs, summing to 1.8 min.", "Together these used 96 vCPU-minutes."]}}